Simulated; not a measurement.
{"formula": "LuCoC2", "space_group": "Amm2", "property": "sound speeds, the Debye temperature, and rough estimates of the thermal conductivity", "method": {"name": "Christoffel's equation for sound, starting from the crystal as relaxed in RPBE", "program": "dft", "run_in": "RPBE", "by_quantity": ["Debye temperature, longitudinal speed of sound, transverse speed of sound: RPBE, from the elastic constants"], "in_general": "The elastic constants, from strained cells in the ground state's own method, give the speeds and the Debye temperature. Cahill's model gives the conductivity of a glass, and Slack's formula a rough one for the crystal, with no scattering calculated and the anharmonicity guessed from Poisson's ratio. In our test on 51 measured crystals, with r²SCAN's elastic constants, Slack's was typically off by a factor of 2.6, either way. The ground state's own program gives the stresses. Our own scripts fit the elastic constants to them, and apply the published formulas."}, "structure": {"cell": {"a": 3.493, "b": 4.501, "c": 5.983}, "sites": [["Lu", "2a", 0, 0, 0], ["Co", "2b", 0.5, 0, 0.3816], ["C", "4e", 0.5, 0.1539, 0.693]], "relaxed_in": "RPBE", "starting_structure": "a calculated one from the Materials Project"}, "values": {"longitudinal_sound_speed_of_a_polycrystal_in_km/s": 5.63, "shear_sound_speed_of_a_polycrystal_in_km/s": 3.21, "Debye_mean_of_the_sound_speeds_in_km/s": 3.53, "highest_sound_speed_in_any_direction_in_km/s": 6.68, "lowest_sound_speed_in_any_direction_in_km/s": 2.92, "acoustic_impedance_of_a_polycrystal_in_MRayl": 51.2, "Debye_temperature_from_the_elastic_constants_in_K": 462, "least_lattice_thermal_conductivity_at_300_K_by_Cahill's_model_in_W/(m_K)": 1.12, "lattice_thermal_conductivity_at_300_K_by_Slack's_formula_in_W/(m_K)": null}, "notes_on_the_results": {"notes": ["Sound, from the elastic constants by the DFT code's RPBE: in a polycrystal 5.63 km/s lengthwise and 3.21 in shear, from a bulk modulus of 163 GPa, a shear modulus of 94.0 GPa and a density of 9.11 g/cm³. Its acoustic impedance is 51.2 MRayl.", "The three waves' speeds in km/s are 4.75, 2.93 and 2.92 along a; 6.62, 3.77 and 2.93 along b; 5.94, 3.77 and 2.92 along c. Over all directions they range from 2.92 to 6.68.", "Debye temperature: 462 K, from a mean speed of 3.53 km/s, which is over the single crystal's directions and weights the slowest waves most.", "Cahill's model gives 1.12 W/(m K) at 300 K for the conductivity that its lattice would have as a glass, which is roughly the least that it could have.", "In RPBE it is a metal, whose electrons carry and scatter heat, so Slack's estimate is left out."]}, "run_times": {"this_calculation": ["RPBE relaxation in a fixed cell for the elastic constants, 6 runs (4 atoms, 8,400 k-points): from 1.8 min (5 steps) to 3.8 min (6 steps) on 16 vCPUs, summing to 14 min."]}}